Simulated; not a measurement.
{"formula": "MgMnGe", "space_group": "P4/nmm", "property": "phonon spectrum", "method": {"name": "harmonic phonons by finite displacements in r²SCAN", "program": "The DFT code for the forces and phonopy 4.13 for the interpolation, with our own scripts for the force constants and sums", "known_error": "In our tests on crystals that r²SCAN makes magnetic metals, the highest optical frequency at Γ, without any longitudinal shift, was typically 4% from the measured one and at worst 19% (12 crystals), but it gave a stable ferromagnet (hcp Co) a large imaginary mode in two programs."}, "notes": ["The force constants are from frozen waves at 8 distinct wavevectors, on a superlattice that is at least 11 Å across.", "The electrons are smeared by 0.15 eV, which weakens any anomaly that comes from the Fermi surface.", "The sums over the modes are given whether or not the crystal survives to each temperature, and leave out anharmonicity, thermal expansion, the electrons' part and the spins' part.", "The k-points can move a metal's low modes far: in our tests a denser mesh raised one by half in one metal, and made a large imaginary one real in another.", "An instability that the Fermi surface causes between the calculated wavevectors could be missed, as could a weak one to a uniform strain.", "The Debye temperature is that of a Debye spectrum with the same mean frequency, and can lie far from the usual one, which rests on the sound waves.", "The dispersion's lines are in the reciprocal axes of the conventional cell, and run from Γ up to the wave that doubles the primitive cell. A point with * is interpolated, which is least sure for the lowest branches, and can make a real mode imaginary.", "The remaining notes are on the crystal's structure and ground state.", "r²SCAN can give a metal moments that are too large, or that the real one lacks, and can choose the wrong order.", "r²SCAN's large moments on Mn made several metals' volumes over 5% too large in our tests."], "structure": {"origin_choice": 2, "cell": {"a": 4.012, "c": 6.538}, "sites": [["Mg", "2c", 0.25, 0.25, 0.3377], ["Mn", "2a", 0.75, 0.25, 0], ["Ge", "2c", 0.25, 0.25, 0.7556]], "relaxed_in": "r²SCAN", "starting_structure": "a measured one from the Crystallography Open Database"}, "values": {"has_imaginary_modes": false, "highest_frequency_cm-1": 287, "optical_frequencies_at_gamma_cm-1": [108, 108, 170, 170, 176, 176, 180, 202, 216, 216, 238, 243, 243, 246, 258], "frequencies_at_zone_boundary_cm-1": {"Z": [57, 57, 95, 95, 115, 145, 160, 160, 185, 185, 196, 216, 218, 218, 243, 243, 251, 287], "R": [98, 98, 100, 100, 151, 151, 172, 172, 174, 174, 215, 215, 224, 224, 245, 245, 264, 264], "X": [100, 100, 116, 116, 154, 154, 173, 173, 186, 186, 190, 190, 223, 223, 242, 242, 258, 258], "M": [107, 107, 123, 123, 145, 145, 148, 148, 167, 167, 199, 199, 210, 210, 237, 237, 270, 270], "A": [107, 107, 131, 131, 131, 131, 157, 157, 167, 167, 182, 182, 245, 245, 245, 245, 250, 250]}, "dispersion_cm-1": {"(ζ, 0, 0)": {"ζ = 0": [0, 0, 0, 108, 108, 170, 170, 176, 176, 180, 202, 216, 216, 238, 243, 243, 246, 258], "ζ = 1/8*": [30, 33, 55, 110, 117, 169, 169, 172, 178, 181, 199, 216, 221, 232, 242, 247, 248, 255], "ζ = 1/4*": [57, 64, 102, 114, 134, 157, 167, 178, 180, 182, 194, 214, 222, 230, 238, 250, 251, 253], "ζ = 3/8*": [81, 93, 111, 127, 147, 151, 167, 179, 180, 183, 190, 208, 217, 231, 238, 246, 256, 257], "ζ = 1/2": [100, 100, 116, 116, 154, 154, 173, 173, 186, 186, 190, 190, 223, 223, 242, 242, 258, 258]}, "(ζ, ζ, 0)": {"ζ = 0": [0, 0, 0, 108, 108, 170, 170, 176, 176, 180, 202, 216, 216, 238, 243, 243, 246, 258], "ζ = 1/8*": [45, 47, 72, 116, 120, 169, 171, 171, 172, 185, 196, 218, 222, 228, 239, 249, 252, 253], "ζ = 1/4": [82, 84, 123, 127, 131, 157, 160, 176, 176, 185, 190, 212, 217, 224, 229, 245, 257, 262], "ζ = 3/8*": [103, 106, 117, 128, 143, 148, 155, 164, 172, 173, 193, 207, 207, 212, 235, 239, 266, 268], "ζ = 1/2": [107, 107, 123, 123, 145, 145, 148, 148, 167, 167, 199, 199, 210, 210, 237, 237, 270, 270]}, "(0, 0, ζ)": {"ζ = 0": [0, 0, 0, 108, 108, 170, 170, 176, 176, 180, 202, 216, 216, 238, 243, 243, 246, 258], "ζ = 1/8*": [19, 19, 35, 107, 107, 167, 167, 178, 178, 178, 201, 217, 217, 236, 240, 243, 243, 267], "ζ = 1/4*": [37, 37, 68, 103, 103, 163, 163, 170, 182, 182, 199, 217, 217, 224, 243, 243, 245, 278], "ζ = 3/8*": [51, 51, 98, 98, 98, 156, 160, 160, 184, 184, 197, 218, 218, 218, 243, 243, 250, 285], "ζ = 1/2": [57, 57, 95, 95, 115, 145, 160, 160, 185, 185, 196, 216, 218, 218, 243, 243, 251, 287]}}, "density_of_states": {"bin_width_cm-1": 20, "percent_of_modes": [0, 0, 1, 2, 5, 11, 6, 10, 15, 11, 8, 12, 12, 6, 0]}, "mean_frequency_cm-1": 180, "mean_frequency_by_element_cm-1": {"Mg": 197, "Mn": 185, "Ge": 157}, "debye_temperature_of_the_mean_frequency_K": 344, "widest_gap_cm-1": 0, "zero_point_energy_meV_per_atom": 33.4, "vibrational_free_energy_meV_per_atom": {"50 K": 33, "100 K": 30, "200 K": 14, "298 K": -13, "600 K": -139, "1000 K": -365}, "vibrational_entropy_J_per_K_mol_atoms": {"50 K": 2.1, "100 K": 9.0, "200 K": 21.8, "298 K": 30.8, "600 K": 47.7, "1000 K": 60.3}, "isochoric_heat_capacity_J_per_K_mol_atoms": {"50 K": 5.4, "100 K": 14.8, "200 K": 21.5, "298 K": 23.3, "600 K": 24.5, "1000 K": 24.8}, "isochoric_specific_heat_at_298_K_J_per_g_K": 0.461, "mean_on_site_force_constant_N_per_m": {"Mg": 58, "Mn": 121, "Ge": 120}, "rms_displacement_along_one_axis_at_298_K_Å": {"Mg": 0.104, "Mn": 0.082, "Ge": 0.083}, "rms_displacement_along_one_axis_at_0_K_Å": {"Mg": 0.062, "Mn": 0.044, "Ge": 0.042}, "rms_displacement_by_axis_at_298_K_Å": {"Mg": {"c": 0.091, "perpendicular to c": 0.109}, "Mn": {"c": 0.081, "perpendicular to c": 0.083}, "Ge": {"c": 0.081, "perpendicular to c": 0.084}}}, "ground_state": {"method": "r²SCAN", "program": "dft", "energy_above_hull_meV_per_atom": 0, "magnetic_order": "antiferromagnetic"}, "notes_on_the_results": {"notes": ["The zone's boundary is listed only where a wave doubles the cell. The softest mode there has 49% of its kinetic energy on Ge, 40% on Mn and 11% on Mg, and moves the atoms mostly perpendicular to c.", "The spectrum has no gap wider than 6 cm⁻¹.", "The forces are those of its calculated antiferromagnetic order at 0 K."]}, "run_times": {"this_property": ["r²SCAN single point (6 atoms, 864 k-points, spin-polarised): 37 s on 4 vCPUs (AMD EPYC).", "r²SCAN single point, 25 runs (spin-polarised): from 30 s (6 atoms, 864 k-points) to 4.3 min (24 atoms, 216 k-points) on 16 vCPUs, summing to 39 min.", "phonopy, phonon spectrum and thermal properties from given force constants (6 atoms): 1 s on 4 vCPUs (AMD EPYC).", "phonopy, phonon density of states from given force constants (6 atoms): 1 s on 4 vCPUs (AMD EPYC).", "phonopy, phonon dispersion from given force constants (6 atoms): 1 s on 4 vCPUs (AMD EPYC).", "Together these used 10 vCPU-hours."]}}